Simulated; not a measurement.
{"formula": "BaNiSn3", "space_group": "I4mm", "property": "electron–phonon coupling and superconductivity", "method": {"name": "Harmonic phonons and their coupling to the electrons by linear response in r²SCAN, without spin–orbit coupling, and then the isotropic Eliashberg equations, with an assumed μ* of 0.13, the conventional value (arXiv:cond-mat/9604124), which we take at the phonons' root mean square energy", "program": "dft", "known_error": "In our tests on 39 superconductors it gave 0.3 to 5.5 times the measured transition temperature, and typically 1.3 times, on 20 its λ was typically 1.5 times the value inferred from experiment, and a few metals that hardly superconduct, or don't, got transitions of up to 12 K."}, "notes": ["The mesh of phonons stands for a supercell 14 Å wide. The electrons' smearing of 0.4 eV, with which the phonons were calculated, can hide a weak charge-density wave. For the sums over the Fermi surface, the phonons and their coupling were interpolated onto a much denser mesh.", "A transition temperature of zero means that none was found down to 0.1 K."], "structure": {"cell": {"a": 4.833, "c": 10.971}, "sites": [["Ba", "2a", 0, 0, 0], ["Ni", "2a", 0, 0, 0.3417], ["Sn", "2a", 0, 0, 0.5739], ["Sn", "4b", 0, 0.5, 0.2512]], "relaxed_in": "r²SCAN", "starting_structure": "a calculated one from the Materials Project"}, "values": {"electron_phonon_coupling_lambda": 0.33, "lambda_by_the_element_that_moves": {"Ba": 0.08, "Ni": 0.05, "Sn": 0.21}, "three_lowest_branches_share_of_lambda_percent": 25, "most_strongly_coupled_share_of_the_zone_that_gives_half_of_lambda_percent": 40, "superconducting_temperature_K": 0.0, "superconducting_temperature_at_other_mu_star_K": {"0.10": 0.15, "0.16": 0}, "superconducting_temperature_anisotropic_K": 0.0, "sommerfeld_coefficient_with_phonon_enhancement_mJ_per_K2_per_mol_of_formula_units": 6.2, "states_of_both_spins_at_fermi_level_per_eV_per_atom": 0.4, "plasma_energy_eV": 4.2, "root_mean_square_fermi_speed_1e6_m_per_s": 0.66, "coupling_weighted_logarithmic_mean_phonon_energy_meV": 12, "coupling_weighted_root_mean_square_phonon_energy_meV": 14, "lambda_times_mean_square_phonon_energy_meV2": 61, "phonon_energy_below_which_half_of_lambda_lies_meV": 12, "highest_phonon_energy_meV": 24}, "ground_state": {"method": "r²SCAN", "program": "dft", "energy_above_hull_meV_per_atom": 10, "magnetic_order": "none"}, "notes_on_the_results": {"notes": ["With an eighth of the points on the mesh for the Fermi surface, λ comes out 2% lower. The full mesh's density of states is within 3% of the converged one. The phonons' own mesh wasn't refined. At q = (0.5, 0, 0.5) in the reciprocal axes of the cell that is given, where a distortion would double the primitive cell, the phonons are merely interpolated, so an instability there could be missed."]}, "run_times": {"this_property": ["r²SCAN single point, 2 runs (5 atoms): 8 s (75 k-points) and 25 s (800 k-points) on 4 vCPUs (Intel Xeon).", "r²SCAN relaxation (5 atoms, 288 k-points, 2 steps): 14 s on 4 vCPUs (Intel Xeon).", "r²SCAN DFPT electron–phonon coupling with its ground state, Boltzmann resistivity and Eliashberg equations (5 atoms, 128 k-points, 16-point q-mesh, 3,456-point fine k- and q-mesh): 96 min on 16 vCPUs (Intel Xeon).", "Together these used 26 vCPU-hours."]}}